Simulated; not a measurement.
{"formula": "RbAgSeO4", "space_group": "P6_3", "property": "relaxed structure and formation energy", "method": {"name": "r²SCAN", "program": "dft", "known_error": "On oxides and halides in our tests, it missed measured formation enthalpies by 0.07 eV per atom and volumes by 1% on average. Its competing phases and elements may have used any of our builds. Put on one zero, their energies agreed within 0.13 meV per atom in nine of ten, but about one magnetic run in fifty ended in another state."}, "notes": ["A learned potential took the relaxation's first steps, and DFT finished it. No distortion of lower symmetry was looked for, except any that an order of spins or orbitals brings, so the crystal may be unstable against one.", "The hull is built from a list of measured and predicted phases of these elements, in the same method. Most of those were relaxed by a learned potential and then loosely by DFT, which in a few left the potential's cell as it was.", "In our tests the cohesive energies of 22 transition metals missed by 0.4 eV per atom on average, and a compound carries its elements' errors in proportion.", "A label such as O1 counts that element's sites, in the structure's order.", "The formation energy is relative to bcc Rb, fcc Ag, trigonal Se and O₂ molecules.", "Our list of phases has no other structure of this formula, so none was compared.", "r²SCAN puts Cu's and Ag's filled d levels too high, so such a compound's gap is typically 0.8 to 1.5 eV too narrow, and can close."], "values": {"formation_energy_eV_per_atom": -1.024, "energy_above_hull_meV_per_atom": 19, "cohesive_energy_eV_per_atom": 3.53, "band_gap_eV": 2.53, "gap_is_direct": false, "least_direct_gap_eV": 2.82, "density_g_per_cm3": 4.24, "volume_Å3_per_atom": 18.81, "magnetic_order": "none", "dimensions_of_bonding": 3, "is_polar": true, "nearest_neighbours_Å": {"Se–O": 1.64, "Ag–O": 2.3, "Rb–O": 2.95}, "neighbours": {"Rb": "9 O (3 at 2.95, 3 at 3.11 and 3 at 3.28 Å)", "Ag": "4 O (3 at 2.30 and 1 at 2.40 Å) [AgO₄, with angles of 94 and 120°]", "Se": "4 O (1 at 1.64 and 3 at 1.66 Å) [SeO₄ tetrahedron]", "O1": "1 Se at 1.64 Å, 1 Ag at 2.40 Å (Se–O–Ag 180°) and 3 Rb at 3.28 Å", "O2": "1 Se at 1.66 Å, 1 Ag at 2.30 Å (Se–O–Ag 114°) and 2 Rb at 2.95 and 3.11 Å"}, "shortest_distances_of_other_pairs_Å": {"Rb–Ag": 3.89}, "lowest_mixture_of_other_formulas": [{"formula": "Ag2SeO4", "space_group": "Fddd", "share_of_atoms": 0.5, "formation_energy_eV_per_atom": -0.54, "structure_is_from": "the Materials Project"}, {"formula": "Rb2SeO4", "space_group": "Pnma", "share_of_atoms": 0.5, "formation_energy_eV_per_atom": -1.547, "structure_is_from": "the Materials Project"}], "energy_above_that_mixture_meV_per_atom": 19}, "structure": {"cell": {"a": 5.656, "c": 9.508}, "sites": [["Rb", "2a", 0, 0, 0], ["Ag", "2b", "1/3", "2/3", 0.2231], ["Se", "2b", "1/3", "2/3", 0.7974], ["O", "2b", "1/3", "2/3", 0.9702], ["O", "6c", 0.0885, 0.7214, 0.7396]], "relaxed_in": "r²SCAN", "before_relaxation": {"source": "a calculated one, made by putting other elements into a structure from the Materials Project or the Crystallography Open Database and relaxing it with the learned potential PET-OMat", "space_group": "P6_3", "cell": {"a": 5.778, "c": 9.717}, "sites": [["Rb", "2a", 0, 0, 0], ["Ag", "2b", "1/3", "2/3", 0.2204], ["Se", "2b", "1/3", "2/3", 0.7945], ["O", "2b", "1/3", "2/3", 0.9665], ["O", "6c", 0.0836, 0.7126, 0.7365]]}}, "notes_on_the_results": {"notes": ["Through its 4 O, Ag shares corners with 4 Se. Through its 4 O, Se shares corners with 4 Ag. That count leaves out Rb.", "No moments survive from a start with parallel spins.", "The band gap is indirect, from M to Γ. The least direct gap lies at Γ."]}, "run_times": {"relaxation_and_ground_state": ["The learned potential PET-MAD, first guess at the structure, which DFT may not use (14 atoms): 10 s on 4 vCPUs (Intel Xeon).", "r²SCAN single point, 2 runs (14 atoms): 13 s (196 k-points) and 26 s (48 k-points, spin-polarised) on 4 vCPUs.", "r²SCAN relaxation (14 atoms, 48 k-points, 7 steps): 33 s on 4 vCPUs (Intel Xeon).", "r²SCAN single point with band energies (14 atoms, 48 k-points, bands at 61 k-points): 9 s on 16 vCPUs (AMD EPYC).", "r²SCAN single point with band energies (14 atoms, 48 k-points, bands at 10 k-points): 12 s on 4 vCPUs (Intel Xeon).", "Together these used 8.7 vCPU-minutes."]}}